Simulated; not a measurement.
{"formula": "C12H26N2O10", "space_group": "P-1", "property": "orbital make-up of the electronic states", "method": {"name": "r²SCAN+rVV10, with Löwdin's projections of the states", "program": "our DFT code", "known_error": "In our tests on 61 crystals, our DFT code and VASP agreed within 0.05 eV on a centre and 1 point on a share nine times in ten, but another choice of orbitals often changes a share by 10 to 60% of itself, and typically moves a centre by 0.1 eV, or by 0.3 for an early metal's d and 0.7 for a metal's p."}, "notes": ["Our DFT code projects the states on free atoms' orbitals, made orthogonal by Löwdin's method, and our own script averages over energy, so counts and shares are approximate.", "A shell's centre is the mean energy of the middle 80% of its filled states, over all its element's atoms, and its marks are the means around their 10% and 90% points. Its count includes its share of the bonds, so a formally empty shell has one too.", "What a shell has below the lowest energy that is counted, as in the 2s bands of N, O and F, is left out, so its count can be short.", "Energies are from the valence-band top, and states are counted down to −12 eV. A shell may have gaps between its marks, so its centre is a mean and needn't be a level. Weight in a distant band can pull a mark far out, and the centre too.", "The shares of the highest filled and the lowest empty state are means over any states that are degenerate with them. Those within 0.3 eV can differ, since a flatter band nearby can outweigh that state.", "The rest of the states lies in shells that aren't named, such as most elements' outer s, or in no orbital, as between the atoms.", "The remaining notes are on the crystal's structure and ground state.", "The gap in r²SCAN+rVV10 is typically 20 to 30% too narrow, by our tests."], "structure": {"cell": {"a": 5.628, "b": 8.086, "c": 9.056, "alpha": 87.4, "beta": 73.59, "gamma": 83.38}, "sites": [["C", "2i", 0.0851, 0.2578, 0.4169], ["C", "2i", 0.1155, 0.4463, 0.0075], ["C", "2i", 0.1154, 0.9491, 0.0114], ["C", "2i", 0.167, 0.7047, 0.4697], ["C", "2i", 0.2727, 0.3662, 0.858], ["C", "2i", 0.2933, 0.8843, 0.8625], ["H", "2i", 0.0671, 0.8445, 0.0911], ["H", "2i", 0.0765, 0.1671, 0.334], ["H", "2i", 0.066, 0.3479, 0.0942], ["H", "2i", 0.1501, 0.3699, 0.3552], ["H", "2i", 0.1552, 0.6226, 0.3796], ["H", "2i", 0.2175, 0.0232, 0.0659], ["H", "2i", 0.2341, 0.5187, 0.051], ["H", "2i", 0.2203, 0.074, 0.5477], ["H", "2i", 0.2822, 0.2634, 0.5821], ["H", "2i", 0.2918, 0.639, 0.5321], ["H", "2i", 0.3676, 0.827, 0.3004], ["H", "2i", 0.4444, 0.1584, 0.4189], ["H", "2i", 0.5014, 0.7621, 0.9867], ["O", "2i", 0.2171, 0.3998, 0.736], ["O", "2i", 0.2532, 0.8563, 0.4023], ["O", "2i", 0.2636, 0.9235, 0.7359], ["O", "2i", 0.4602, 0.2631, 0.8673], ["O", "2i", 0.4858, 0.7819, 0.8728], ["N", "2i", 0.2711, 0.1849, 0.4965]], "relaxed_in": "r²SCAN+rVV10", "starting_structure": "a measured one from the Crystallography Open Database"}, "values": {"filled_shells": {"C 2p": {"electrons_per_atom": 2.6, "centre_eV": -4.87, "lower_mark_eV": -8.4, "upper_mark_eV": -2.0}, "H 1s": {"electrons_per_atom": 0.6, "centre_eV": -5.38, "lower_mark_eV": -9.5, "upper_mark_eV": -1.9}, "O 2p": {"electrons_per_atom": 4.7, "centre_eV": -2.99, "lower_mark_eV": -7.6, "upper_mark_eV": -0.3}, "N 2p": {"electrons_per_atom": 3.9, "centre_eV": -6.7, "lower_mark_eV": -8.7, "upper_mark_eV": -3.5}}, "shares_within_0.3_eV_of_the_valence_band_top_percent": {"O 2p": 81, "C 2p": 8, "H 1s": 7, "N 2p": 1, "the rest": 2}, "shares_within_0.3_eV_of_the_conduction_band_bottom_percent": {"C 2p": 48, "O 2p": 32, "H 1s": 13, "the rest": 7}, "shares_of_the_highest_filled_state_percent": {"O 2p": 88, "C 2p": 6, "N 2p": 2, "H 1s": 2, "the rest": 2}, "shares_of_the_lowest_empty_state_percent": {"C 2p": 47, "O 2p": 32, "H 1s": 13, "the rest": 8}}, "ground_state": {"method": "r²SCAN+rVV10", "program": "our DFT code", "energy_above_hull_meV_per_atom": 107, "magnetic_order": "none"}, "run_times": {"this_property": ["Our DFT code, r²SCAN+rVV10 single point with density of states (50 atoms, 45 k-points, 539-point k-mesh for the density of states): 87 s on 16 vCPUs (AMD EPYC)."]}}